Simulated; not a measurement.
{"formula": "MgZrO3", "space_group": "R-3", "property": "elastic stiffness", "method": {"name": "r²SCAN, from the stresses under strains of about 1% with the atoms relaxed, at 0 K", "program": "dft", "known_error": "In our tests of r²SCAN on semiconductors and insulators without moments, the bulk modulus was typically 6% from the measured one (167 crystals), and the shear modulus 4%, mostly too high (57)."}, "notes": ["The constants are the independent ones, in Voigt's notation, with x along a and y in the plane of a and b.", "The first three moduli are a polycrystal's, as Hill's means of Reuss's and Voigt's bounds, and they give the sound speeds and the Debye temperature. The hydrostatic bulk modulus is a single crystal's, in the limit of zero pressure. The minimum conductivity is Cahill's estimate of what vibrations alone would carry in the same solid fully disordered, at high temperature, and isn't the crystal's.", "An elastically stable crystal can still have unstable vibrations.", "The remaining notes are on the crystal's structure and ground state.", "The gap in r²SCAN is typically 20 to 30% too narrow, by our tests."], "caution": "The crystal's structure or ground state is in some doubt; see the notes after the results.", "values": {"bulk_modulus_GPa": 156, "shear_modulus_GPa": 77.1, "young_modulus_GPa": 198, "poisson_ratio": 0.29, "elastically_stable": true, "elastic_constants_GPa": {"C11": 295, "C12": 138, "C13": 81.1, "C33": 234, "C44": 72.5, "C14": 11.9, "C15": -12.7}, "density_g_per_cm3": 4.68, "hydrostatic_bulk_modulus_GPa": 153, "bulk_modulus_bounds_GPa": [153, 158], "shear_modulus_bounds_GPa": [74.6, 79.5], "universal_anisotropy_index": 0.36, "bulk_over_shear_modulus": 2.02, "young_moduli_along_x_y_z_GPa": [213, 213, 203], "linear_compressibilities_along_x_y_z_per_TPa": [1.73, 1.73, 3.08], "longitudinal_sound_speed_km_per_s": 7.43, "transverse_sound_speed_km_per_s": 4.06, "mean_sound_speed_km_per_s": 4.53, "debye_temperature_K": 595, "minimum_lattice_thermal_conductivity_W_per_m_K": 1.7}, "structure": {"cell": {"a": 5.335, "c": 14.124}, "sites": [["Mg", "6c", 0, 0, 0.1456], ["Zr", "6c", 0, 0, 0.3588], ["O", "18f", 0.0034, 0.3013, 0.251]], "relaxed_in": "r²SCAN", "starting_structure": "a calculated one from the Alexandria database"}, "ground_state": {"method": "r²SCAN", "program": "dft", "energy_above_hull_meV_per_atom": 70, "magnetic_order": "none"}, "notes_on_the_results": {"notes": ["The remaining notes are on the crystal's structure and ground state.", "Another structure of this formula, one from Alexandria in space group R3c, lies 23 meV per atom below the crystal."]}, "run_times": {"this_property": ["r²SCAN relaxation in a fixed cell for the elastic constants, 4 runs (10 atoms, 196 k-points): from 9 s (4 steps) to 16 s (5 steps) on 16 vCPUs (AMD EPYC), summing to 52 s."]}}